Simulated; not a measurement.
{"formula": "Mg4Pt5Zn", "space_group": "P4/mmm", "property": "Bader charges", "method": {"name": "r²SCAN, with Bader's analysis of the density", "program": "our DFT code", "known_error": "In our tests on over 100 crystals, our DFT code's and VASP's mean charges of an element differed by 0.01 e in the median, and by about 0.3 e at most, in perchlorates, where our DFT code's match a calculation with all the electrons."}, "notes": ["Sites are numbered by element in the order of the structure's list, and are given only where an element's atoms differ by 0.05 e or more.", "A Bader charge is not an oxidation state: in a salt it's usually smaller, and in an alloy it also counts how the atoms share the space.", "Our own script averages the atoms' charges, and gives any maximum of the density on a bond between two like atoms of a non-metal or metalloid to those atoms.", "Electrons between the atoms, as in an electride, count as an atom's unless the density has a maximum there.", "The values leave out spin–orbit coupling."], "values": {"mean_charges_e": {"Mg": 1.62, "Pt": -1.43, "Zn": 0.67}, "charges_of_unlike_sites_e": {"Pt1": -1.62, "Pt2": -1.62, "Pt3": -1.15}, "mean_basin_volumes_Å3": {"Mg": 5.1, "Pt": 24.3, "Zn": 10.1}}, "structure": {"cell": {"a": 2.952, "c": 17.422}, "sites": [["Mg", "2g", 0, 0, 0.1013], ["Mg", "2g", 0, 0, 0.3042], ["Pt", "1c", 0.5, 0.5, 0], ["Pt", "2h", 0.5, 0.5, 0.2026], ["Pt", "2h", 0.5, 0.5, 0.4069], ["Zn", "1b", 0, 0, 0.5]], "relaxed_in": "r²SCAN", "starting_structure": "a calculated one from the Alexandria database"}, "ground_state": {"method": "r²SCAN", "program": "our DFT code", "energy_above_hull_meV_per_atom": 3, "magnetic_order": "none"}, "run_times": {"this_property": ["Our DFT code, r²SCAN single point with Bader charges (10 atoms, 576 k-points): 25 s on 4 vCPUs (AMD EPYC)."]}}